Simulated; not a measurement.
{"formula": "CsLiRuCl6", "space_group": "P312", "property": "refractive index and optical absorption", "method": {"name": "r²SCAN+rVV10 by independent particles, moved to HSE06's gap, without excitons, local fields, phonons or spin–orbit coupling", "program": "dft", "known_error": "We have no test on magnets, and in our tests on 54 other crystals with direct gaps over 1.2 eV, it missed the refractive index measured below the gap by 3% on average."}, "notes": ["The onsets share the error of HSE06's gap. In our one test on a magnet of a 4d or 5d metal HSE06's gap was about 2 eV wider than the measured one, and in 44 magnetic insulators of 3d metals it missed by 0.7 eV on average.", "Coordinates of k are in the reciprocal axes of the conventional cell.", "The remaining notes are on the crystal's structure and ground state.", "Without a U, the gap in r²SCAN+rVV10 of a compound with moments on an open d shell can be several times too narrow.", "r²SCAN+rVV10 can choose the wrong magnetic order, or give one to a crystal that really has none."], "caution": "Some of these results are doubtful; see the notes after them.", "structure": {"cell": {"a": 6.293, "c": 7.744}, "sites": [["Cs", "1a", 0, 0, 0], ["Li", "1d", "1/3", "2/3", 0.5], ["Ru", "1f", "2/3", "1/3", 0.5], ["Cl", "6l", 0.3757, 0.0206, 0.6749]], "relaxed_in": "r²SCAN+rVV10", "starting_structure": "a calculated one from the Alexandria database"}, "values": {"refractive_index_at_long_wavelengths": 1.88, "electronic_permittivity": 3.55, "refractive_index_at_589_nm": 1.58, "refractive_index_at_589_nm_by_polarisation": {"across c": 1.41, "along c": 1.89}, "birefringence_at_long_wavelengths": 0.066, "birefringence_at_589_nm": 0.482, "abbe_number": null, "onset_of_direct_absorption_at_1_per_μm_eV": 1.82, "onset_above_band_gap_eV": 0.06, "onset_of_direct_absorption_at_10_per_μm_eV": 1.86, "direct_absorption_at_589_nm_per_μm": 3.3, "efficiency_of_an_ideal_solar_cell_0.5_μm_thick_by_direct_absorption_percent": 12.0}, "ground_state": {"method": "r²SCAN+rVV10", "program": "dft", "energy_above_hull_meV_per_atom": 68, "magnetic_order": "ferromagnetic", "kind_of_order_is_decided_in_this_method": false}, "notes_on_the_results": {"notes": ["Every transition is moved up by 1.39 eV, which makes the least direct gap 1.82 eV, as in HSE06. The band gap in HSE06 is 1.76 eV, and without phonons nothing is absorbed between the two.", "The transition across r²SCAN+rVV10's least direct gap, at a point near k = (0.33, 0.33, 0.33), is weak: its Kane energy 2|p|²/m is 0.02 eV, as a mean over polarisations (0.03 across c and 0.00 along c). No transition at that point up to 3.0 eV higher has a mean Kane energy of 1 eV. But absorption is strong just above that gap, so the transition across the least direct gap doesn't describe the edge.", "Some polarisation reaches 1 per μm at 1.82 eV, but from 2.17 to 3.10 eV none does, and only at 3.17 eV do they all. By axis, it is first reached at 1.82 eV across c and 3.17 eV along c. In between, the strongest absorption falls back to 0.00 per μm, at 2.34 eV.", "Up to 9 eV, the mean ε₂, smoothed by 0.1 eV, has peaks of 1.8 at 1.9 eV, 3.1 at 3.9 eV, 3.7 at 5.5 eV and 4.6 at 7.2 eV.", "Light of 589 nm lies above the direct gap, so the index there is the real part of a complex one, which we haven't tested and which can change fast with the wavelength. The mean index doesn't rise from 656 nm to 486, where it is 2.23 and 1.92, so it has no Abbe number.", "Sunlight (AM1.5G) offers 20.7 mA/cm² above the band gap of 1.76 eV, of which a film 500 nm thick on a mirror, with no reflection at its front, absorbs 9.0 by direct transitions. With only the radiative loss of a perfect absorber with that gap, a film's efficiency would be 12.0%. That is as uncertain as the absorption near the edge.", "The shift exceeds the gap that it corrects, so the strength of the absorption near the edge is uncertain. Where that absorption is strong, the index is uncertain too, even at long wavelengths. In a magnet one shift for all transitions is crude, and those within an ion's own shell, which colour many such crystals, are missing.", "A weaker band lies below the main absorption, and the onset at 1 per μm may be either's.", "The remaining notes are on the crystal's structure and ground state.", "The magnetic order is undecided, since the lowest states are too close to rank with confidence.", "The ground state leaves out spin–orbit coupling, which is strong on Ru, and can change or remove the moments, and with them the order and any gap."]}, "run_times": {"this_property": ["HSE06 single point with band energies (9 atoms, 48 k-points, bands at 4 k-points, spin-polarised): 54 s on 16 vCPUs (Intel Xeon).", "r²SCAN+rVV10 single point with independent-particle optics (9 atoms, 192 k-points, 89 bands, k·p interpolation between the k-points, spin-polarised): 30 s on 16 vCPUs (Intel Xeon).", "r²SCAN+rVV10 single point with independent-particle optics (9 atoms, 192 k-points, 1 k-point for the optics, 18 empty bands, spin-polarised): 19 s on 16 vCPUs (Intel Xeon).", "Together these used 27 vCPU-minutes."]}}